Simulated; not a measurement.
{"formula": "BaHgS2", "space_group": "Pmc2_1", "property": "band gap", "method": {"name": "HSE06, without phonons or spin–orbit coupling, but for the values that name the coupling", "program": "dft", "known_error": "In our tests on 150 semiconductors to which it gave 1 to 4 eV, HSE06 missed the measured gap by 0.3 eV on average, and was up to about 1 eV too narrow in ionic ones."}, "notes": ["HSE06's band edges were sought on its k-mesh, at points where the ground state's bands lie at or near their edges, and where its own levels pointed to a narrower gap. So a place that symmetry doesn't fix is usually taken from those bands, and is only rough.", "The change that spin–orbit coupling makes to the gap is from HSE06 made self-consistent with it.", "Coordinates of k are in the reciprocal axes of the conventional cell."], "values": {"band_gap_eV": 1.97, "gap_type": "indirect", "valence_top_at": "near k = (0.05, 0, 0)", "conduction_bottom_at": "zone-boundary point k = (0, 0.5, 0)", "least_direct_gap_eV": 2.04, "least_direct_gap_at": "zone-boundary point k = (0, 0.5, 0)", "band_gap_with_spin_orbit_eV": 1.95, "least_direct_gap_with_spin_orbit_eV": 2.01}, "structure": {"cell": {"a": 4.218, "b": 14.363, "c": 7.337}, "sites": [["Ba", "2a", 0, 0.1015, 0], ["Ba", "2a", 0, 0.3911, 0.3221], ["Hg", "2b", 0.5, 0.142, 0.5035], ["Hg", "2b", 0.5, 0.3523, 0.8395], ["S", "2a", 0, 0.2234, 0.6155], ["S", "2b", 0.5, 0.0159, 0.2745], ["S", "2b", 0.5, 0.262, 0.1067], ["S", "2b", 0.5, 0.4688, 0.6142]], "relaxed_in": "r²SCAN+rVV10", "starting_structure": "a measured one from the Crystallography Open Database"}, "ground_state": {"method": "r²SCAN+rVV10", "program": "dft", "energy_above_hull_meV_per_atom": 0, "band_gap_eV": 1.44, "band_gap_with_spin_orbit_eV": 1.43, "magnetic_order": "none"}, "notes_on_the_results": {"notes": ["At their nearest, the two edges' k-points lie 0.23 Å⁻¹ apart."]}, "run_times": {"this_property": ["HSE06 single point with band energies (16 atoms, 32 k-points, bands at 4 k-points): 56 s on 32 vCPUs (Intel Xeon).", "HSE06 single point with band energies (16 atoms, 8 k-points, bands at 2 k-points): 27 s on 16 vCPUs (AMD EPYC).", "HSE06+SOC single point with band energies (16 atoms, 8 k-points, bands at 2 k-points): 1.9 min on 32 vCPUs (AMD EPYC).", "Together these used 98 vCPU-minutes."]}}